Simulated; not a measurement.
{"formula": "TaNbZn2", "space_group": "P4/mmm", "property": "optical response and colour of a metal", "method": {"name": "r²SCAN", "program": "dft", "known_error": "In our tests on 21 metals, its reflectance near 633 nm missed the measured one by 4 percentage points in the median, but by 19 to 28 in copper, TiN and AuAl₂, and in an earlier test by 38 in VN."}, "notes": ["The spectrum is that of independent particles, without local fields or spin–orbit coupling. The free electrons' damping isn't calculated, but taken as 0.1 eV. The transitions between bands are smeared by 0.1 eV, and their lifetimes, which would smooth peaks and dips, are left out.", "A reflectance is a flat surface's at normal incidence, and the colour is that of its mirror reflection in daylight. They and ε are means over polarisations. The film is free-standing and has that mean ε, and the sunlight is AM1.5G. The sphere is far smaller than the wavelength, and a value for a range is a mean over photon energy. The dip is the lowest clear local minimum from 390 to 750 nm, and its place is only rough.", "The lowest plasmon is taken as the first energy at which ε₁ rises through zero with an ε₂ under 2, or under 5 if that zero is sharp. The strongest peak of energy loss can lie far higher. Over 8 eV ε₁ often grazes zero, so the plasmon can be many eV wide, and another zero could have counted. Its energy hasn't been tested against measurement."], "values": {"unscreened_plasma_energy_of_free_electrons_eV": 5.65, "least_unscreened_plasma_energy_over_polarisations_eV": 3.58, "polarisation_of_plasmon_and_onset": "across c", "lowest_plasmon_eV": 17.02, "interband_onset_eV": null, "reflectance_percent": {"450 nm": 52, "550 nm": 46, "633 nm": 48, "650 nm": 49}, "permittivity_at_633_nm": {"ε1": 2.7, "ε2": 17}, "dip_in_reflectance": {"wavelength_nm": 550, "reflectance_percent": 46}, "interband_ε2": {"0.5 eV": 40, "0.75 eV": 30, "1 eV": 22, "1.25 eV": 20, "1.5 eV": 18, "2 eV": 16, "3 eV": 21, "5 eV": 6.1}, "colour_CIELAB": {"L*": 74, "a*": 3, "b*": -5, "C*": 6}, "sunlight_absorbed_by_an_opaque_piece_percent": 42, "daylight_through_a_10_nm_film_percent": 26, "width_of_hyperbolic_range_eV": 0.0, "absorption_of_a_small_sphere_in_water_um2_per_um3": {"400 to 700 nm": 12, "700 to 1350 nm": 6.1}, "mean_interband_ε2_from_800_to_2500_nm": 25}, "structure": {"cell": {"a": 3.997, "c": 3.957}, "sites": [["Ta", "1a", 0, 0, 0], ["Nb", "1c", 0.5, 0.5, 0], ["Zn", "2e", 0, 0.5, 0.5]], "relaxed_in": "r²SCAN", "starting_structure": "a calculated one from the Alexandria database"}, "ground_state": {"method": "r²SCAN", "program": "dft", "energy_above_hull_meV_per_atom": 99, "magnetic_order": "none"}, "notes_on_the_results": {"notes": ["The free electrons' plasma energy is 5.65 eV (6.4 across c and 3.6 along c). The plasmon is given for light polarised across c, where the crystal conducts best. That polarisation's ε₁ first rises through zero at 1.83 eV, but with an ε₂ of 16 that is too damped to count as a plasmon. The lowest zero that is sharp, or has little loss, is the plasmon at 17.02 eV. By axis, the lowest plasmons are: none under 8 eV (a zero at 1.83 eV is too damped) across c and 5.47 eV (a zero at 0.69 eV is too damped) along c.", "Up to 8 eV, the mean ε₂ of the transitions between bands has a local peak of 21 at 2.9 eV. For light polarised across c, the ε₂ of the transitions between bands is already over 1 at 0.3 eV, the lowest energy that is looked at, so no onset is given. A clear window, in which it stays under 1 just above the plasmon, is looked for only where the plasmon lies under 5 eV.", "At 633 nm, depending on the polarisation, it reflects 47% across c and 51% along c, a contrast of 4 points.", "The absorption of a small sphere of it in water has no strong, clear peak between 0.5 and 5 eV, but rises to 92 μm² per μm³ by 5 eV. The sphere's plasmon needs ε₁ near −3.5 and a small ε₂.", "From 0.70 eV to 1.83 eV, ε₁ is negative for one polarisation and positive for another, and that is the widest of several such stretches. But to count as hyperbolic it has to be larger in size than ε₂ in both, and no such range is 0.05 eV wide. Within that stretch it comes nearest at 1.12 eV, where ε is −21 + 23i across c and 8.5 + 26i along c."]}, "run_times": {"this_property": ["r²SCAN single point with independent-particle optics (4 atoms, 896 k-points, 448-point k-mesh for the optics, 56 bands, k·p interpolation between the k-points): 33 s on 4 vCPUs (AMD EPYC)."]}}